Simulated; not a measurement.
{"formula": "Rh2Zn", "space_group": "C2/m", "property": "relaxed structure and formation energy", "method": {"name": "r²SCAN", "program": "dft", "known_error": "On alloys and other crystals with few anions or none in our tests, it missed measured formation enthalpies by 0.05 eV per atom and volumes by 1.5% on average. Its competing phases and elements may have used any of our builds. Put on one zero, their energies agreed within 0.13 meV per atom in nine of ten, but about one magnetic run in fifty ended in another state."}, "notes": ["A learned potential took the relaxation's first steps, and DFT finished it. No distortion of lower symmetry was looked for, except any that an order of spins or orbitals brings, so the crystal may be unstable against one.", "The hull is built from a list of measured and predicted phases of these elements, in the same method. Most of those were relaxed by a learned potential and then loosely by DFT, which in a few left the potential's cell as it was.", "In our tests the cohesive energies of 22 transition metals missed by 0.4 eV per atom on average, and a compound carries its elements' errors in proportion.", "The states at the Fermi level are averaged over about 0.1 eV.", "A label such as Rh1 counts that element's sites, in the structure's order.", "The formation energy is relative to fcc Rh and hcp Zn.", "Our list of phases has no other structure of this formula, so none was compared."], "values": {"formation_energy_eV_per_atom": -0.216, "energy_above_hull_meV_per_atom": 75, "cohesive_energy_eV_per_atom": 4.33, "band_gap_eV": 0.0, "states_at_fermi_level_per_eV_per_atom": 0.9, "unenhanced_sommerfeld_coefficient_mJ_per_K2_per_mol_of_atoms": 2.12, "density_g_per_cm3": 11.02, "volume_Å3_per_atom": 13.62, "magnetic_order": "none", "dimensions_of_bonding": 3, "is_polar": false, "nearest_neighbours_Å": {"Rh–Rh": 2.62, "Rh–Zn": 2.62}, "neighbours": {"Rh1": "8 Rh (2 at 2.62, 2 at 2.65 and 4 at 2.73 Å) and 4 Zn (2 at 2.64 and 2 at 2.72 Å) [anticuboctahedron]", "Rh2": "5 Zn (1 at 2.62, 2 at 2.66 and 2 at 2.68 Å) and 7 Rh (1 at 2.65, 2 at 2.66 and 4 at 2.73 Å) [anticuboctahedron]", "Zn": "9 Rh at 2.62 to 2.72 Å and 3 Zn (1 at 2.72 and 2 at 2.73 Å) [anticuboctahedron]"}, "lowest_mixture_of_other_formulas": [{"formula": "RhZn", "space_group": "Pm-3m", "share_of_atoms": 0.667, "formation_energy_eV_per_atom": -0.436, "structure_is_from": "the Materials Project"}, {"formula": "Rh", "share_of_atoms": 0.333}], "energy_above_that_mixture_meV_per_atom": 75}, "structure": {"cell": {"a": 9.724, "b": 2.728, "c": 6.399, "beta": 105.76}, "sites": [["Rh", "4i", 0.1392, 0, 0.0195], ["Rh", "4i", 0.1938, 0, 0.635], ["Zn", "4i", 0.4712, 0, 0.6961]], "relaxed_in": "r²SCAN", "before_relaxation": {"source": "a calculated one from the Alexandria database", "space_group": "C2/m", "cell": {"a": 9.845, "b": 2.749, "c": 6.494, "beta": 105.85}, "sites": [["Rh", "4i", 0.138, 0, 0.0185], ["Rh", "4i", 0.1948, 0, 0.6366], ["Zn", "4i", 0.4708, 0, 0.6947]]}}, "notes_on_the_results": {"notes": ["No lower state came from starting with parallel or opposed spins."]}, "run_times": {"relaxation_and_ground_state": ["The learned potential PET-MAD, first guess at the structure, which DFT may not use (6 atoms): 9 s on 4 vCPUs (AMD EPYC).", "r²SCAN single point, 10 runs (6 atoms): from 9 s (480 k-points, light settings) to 34 s (480 k-points, spin-polarised, light settings) on 4 vCPUs (Intel Xeon), summing to 3.7 min.", "r²SCAN single point, 2 runs (12 atoms, 240 k-points, spin-polarised, light settings): 20 to 21 s each on 16 vCPUs (Intel Xeon).", "r²SCAN relaxation (6 atoms, 480 k-points, 8 steps): 18 s on 16 vCPUs (Intel Xeon).", "r²SCAN single point with band energies (6 atoms, 576 k-points, bands at 776 k-points): 9 s on 16 vCPUs (AMD EPYC).", "Together these used 33 vCPU-minutes."]}}